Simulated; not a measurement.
{"formula": "BaZnTi2O6", "space_group": "C2/c", "property": "electric field gradients and quadrupole couplings", "method": {"name": "r²SCAN", "program": "dft", "known_error": "In our tests on 74 crystals, 83 quadrupole couplings of various elements lay typically 10% from the measured ones, and within 25% four times in five, though small ones can be far off."}, "notes": ["The gradients are for atoms at rest. Vzz is the tensor's principal value of largest size. A coupling is the size of eQVzz/h, for the isotope's tabulated quadrupole moment Q (Stone, IAEA, INDC(NDS)-0833, 2021). A site's number counts its element's sites in the structure's order.", "The remaining notes are on the crystal's structure and ground state.", "In a wide-gap oxide of Ti, V, Nb, Ta, Mo or W, the gap in r²SCAN is typically 0 to 15% below the measured edge of absorption, by our tests."], "caution": "Some of these results are doubtful; see the notes after them.", "values": {"sites": {"Ba": {"Vzz_1e21_V_per_m2": 17.3, "asymmetry": 0.03, "isotope": "137Ba", "quadrupole_coupling_size_MHz": 98.9, "highest_NQR_line_MHz": 49.5}, "Zn": {"Vzz_1e21_V_per_m2": 4.02, "asymmetry": 0.95, "Vzz_axis": "at 81° to its shortest bond (to O)", "isotope": "67Zn", "quadrupole_coupling_size_MHz": 11.9, "highest_NQR_line_MHz": 3.17}, "Ti": {"Vzz_1e21_V_per_m2": -2.2, "asymmetry": 0.72, "isotope": "49Ti", "quadrupole_coupling_size_MHz": 13.2, "highest_NQR_line_MHz": 2.66}, "O1": {"Vzz_1e21_V_per_m2": 4.58, "asymmetry": 0.56, "isotope": "17O", "quadrupole_coupling_size_MHz": 2.83, "highest_NQR_line_MHz": 0.806}, "O2": {"Vzz_1e21_V_per_m2": 2.43, "asymmetry": 0.57, "isotope": "17O", "quadrupole_coupling_size_MHz": 1.5, "highest_NQR_line_MHz": 0.426}, "O3": {"Vzz_1e21_V_per_m2": 3.0, "asymmetry": 0.3, "isotope": "17O", "quadrupole_coupling_size_MHz": 1.86, "highest_NQR_line_MHz": 0.548}}}, "structure": {"cell": {"a": 9.165, "b": 11.567, "c": 6.374, "beta": 114.13}, "sites": [["Ba", "4e", 0, 0.1096, 0.25], ["Zn", "4e", 0, 0.7934, 0.25], ["Ti", "8f", 0.1414, 0.4229, 0.1614], ["O", "8f", 0.0849, 0.2821, 0.0435], ["O", "8f", 0.12, 0.4609, 0.4462], ["O", "8f", 0.1427, 0.0881, 0.7056]], "relaxed_in": "r²SCAN", "starting_structure": "a calculated one from the Alexandria database"}, "ground_state": {"method": "r²SCAN", "program": "dft", "energy_above_hull_meV_per_atom": 78, "magnetic_order": "none"}, "notes_on_the_results": {"notes": ["Where the asymmetry is near 1, Vzz's sign and axis say little."]}, "run_times": {"this_property": ["r²SCAN single point with electric field gradients (20 atoms, 150 k-points): 11 s on 16 vCPUs (AMD EPYC)."]}}